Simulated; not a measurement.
{"formula": "Ba6AuP2", "space_group": "C2/m", "property": "magnetic moments under pressure", "method": {"name": "r²SCAN+rVV10, from cells of slightly less and more volume with the shape and atoms relaxed, at 0 K", "program": "dft", "known_error": "In our tests of r²SCAN on three strongly magnetic metals, the net moment's fall with pressure was within 12% of the measured one in two of them, but three times too small in YFe₂, and in 29 crystals whose d ln m/d ln V was 1 or more, another meta-GGA found no magnetic order in half, and typically differed by a factor of two in the rest."}, "notes": ["The values leave out spin–orbit coupling.", "The remaining notes are on the crystal's structure and ground state.", "r²SCAN+rVV10 can give a metal moments that are too large, or that the real one lacks, and can choose the wrong order."], "caution": "Some of these results are doubtful; see the notes after them.", "values": {"log_moment_slope_with_log_volume": null, "hydrostatic_bulk_modulus_GPa": null}, "structure": {"cell": {"a": 20.523, "b": 4.665, "c": 9.277, "beta": 102.93}, "sites": [["Ba", "4i", 0.1624, 0, 0.1035], ["Ba", "4i", 0.1745, 0, 0.5766], ["Ba", "4i", 0.4915, 0, 0.7466], ["Au", "2a", 0, 0, 0], ["P", "4i", 0.3347, 0, 0.6603]], "relaxed_in": "r²SCAN+rVV10", "starting_structure": "a calculated one from the Alexandria database"}, "ground_state": {"method": "r²SCAN+rVV10", "program": "dft", "energy_above_hull_meV_per_atom": 47, "magnetic_order": "antiferromagnetic"}, "notes_on_the_results": {"notes": ["Under pressure the cell's shape doesn't follow smoothly, so the numbers that follow may be far off, and don't count as results. With 2% less and more volume (steps of 0.02 in ln V), and the shape and atoms relaxed, in the same magnetic order, the pressure changes by +0.27 and −0.24 GPa, which is a bulk modulus of 12.8 GPa. Each 1% of volume changes a by 0.50%, b by 0.13% and c by 0.46%, and the angles too. The integral of the spin density's size, which is 0.25 μB per atom, changes by +2.29% when squeezed and by −3.47% when stretched, so d ln m/d ln V is −1.44."]}, "run_times": {"this_property": ["r²SCAN+rVV10 relaxation in a fixed cell, 10 runs (18 atoms, 120 k-points, spin-polarised): from 86 s (3 steps) to 4.1 min (6 steps) on 16 vCPUs (AMD EPYC), summing to 24 min."]}}